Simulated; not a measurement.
{"material": "amorphous Al₆₇Hf₁₇La₁₆ oxynitride with 42% N", "family": "amorphous high-κ oxides", "design": {"base": "Al", "second": "La", "second_percent": 16, "third": "Hf", "third_percent": 17, "fourth": null, "fourth_percent": 0, "nitrogen": 42}, "nominal_atomic_percent": {"Al": 29.01, "Hf": 7.36, "La": 6.93, "N": 23.82, "O": 32.89}, "method": "One cell of this glass, which learned potentials quenched from the melt and DFT then relaxed. One cell's values scatter about the glass's. Springs kept the hot anions from pairing. So fast a quench leaves more disorder than a real glass has, and the composition may really crystallise or unmix. VASP then calculated the cells in r²SCAN+rVV10 at one k-point, without spin. A learned potential proposes how the ions follow a strain or a field, and directions in which it slides are pinned. That can leave one cell's modulus a fifth too high. The moduli are Voigt's averages, an upper bound. Neighbours are counted within 1.32 times the cation's usual distance to its three nearest anions, and their means are over the cations. The mean bond length averages each kind of bond's median. The formation energy is from the elements' crystals and molecules, with no correction. The electrons' responses are plain r²SCAN's. The spectrum is of independent electrons on a finer mesh, with the empty bands raised by HSE06's shift. Tauc's line is fitted where α is 30,000 to 200,000 per cm, and no gap is given where it ends well below the cells' lowest transitions. The index is at 633 nm, from ε∞ in a finite field, with that spectrum's dispersion.", "check_against_measurements": {"summary": "Against measurements on dense films and bulk glasses of oxides and oxynitrides, this method's mean error, and its root-mean-square error in a change, were: density 1% low and 5% (45 cases); Young's modulus 18% low and 21% (29 cases); index 1% high and 3% (34 cases); dielectric constant κ 3% low and 37% (76 cases); Tauc gap 13% low and 23% (31 cases, and 1 with no value). Over amorphous materials of all sorts, they were 1% high and 2% for 50 bond lengths, and 1% high and 13% for 53 coordination numbers. No formation energy or thermal conductivity was compared.", "properties": {"density": {"bar": "met", "least_change_taken_as_resolved": "12%"}, "Young's modulus": {"bar": "missed, with an error in a change of 21% (23% among films), against a bar of 11% and 64% for predicting no change", "least_change_taken_as_resolved": "26%"}, "refractive index": {"bar": "missed, with an error in a change of 4.1% among films, against a bar of 3.5% and 19% for predicting no change", "least_change_taken_as_resolved": "7%"}, "dielectric constant κ": {"bar": "missed, with an error in a change of 37% (45% among films), against a bar of 15% and 90% for predicting no change", "least_change_taken_as_resolved": "57%"}, "Tauc gap": {"bar": "missed, with an error in a change of 23%, against a bar of 9% and 39% for predicting no change", "least_change_taken_as_resolved": "26%"}, "mean bond length": {"bar": "missed, with an error in a change of 2.7% among films, against a bar of 2% and 22% for predicting no change", "least_change_taken_as_resolved": "4%"}, "mean coordination number": {"bar": "missed, with an error in a change of 13% (15% among films), against a bar of 10% and 69% for predicting no change", "least_change_taken_as_resolved": "17%"}}}, "atoms_in_the_cell": {"Al": 30, "Hf": 8, "La": 7, "N": 25, "O": 34}, "density_g_per_cm3": 5.226, "youngs_modulus_gpa": 154.114, "mean_coordination": 4.911, "mean_bond_length_angstrom": 2.057, "formation_energy_ev_per_atom": -2.527, "static_dielectric_constant": 15.274, "refractive_index": 2.076, "tauc_gap_ev": 3.937, "bulk_modulus_gpa": 128.522, "shear_modulus_gpa": 59.268, "electronic_dielectric_constant": 4.144, "hse06_gap_between_levels_at_gamma_ev": 3.628, "failures": [], "structure_from_the_learned_potential": {"cubic_cell_side_angstrom": 10.936, "positions_angstrom": {"Al": [[2.327, 1.756, 10.328], [1.864, 0.837, 4.764], [3.502, 3.851, 1.672], [8.733, 0.57, 6.816], [10.668, 9.84, 5.382], [4.805, 7.254, 9.944], [0.773, 3.578, 8.504], [0.889, 6.306, 9.265], [3.988, 5.77, 3.567], [6.273, 0.789, 2.656], [3.53, 3.078, 4.694], [8.722, 5.05, 1.48], [10.447, 0.898, 9.82], [2.884, 7.961, 7.54], [7.517, 10.037, 4.267], [10.345, 7.735, 3.313], [6.885, 2.389, 8.339], [9.193, 10.461, 1.516], [1.769, 5.073, 6.499], [3.094, 4.694, 9.995], [8.067, 10.827, 9.839], [5.897, 5.145, 0.368], [10.347, 6.846, 6.071], [1.051, 9.93, 2.499], [9.079, 3.955, 6.487], [2.012, 6.884, 1.671], [0.26, 2.046, 6.182], [7.692, 2.458, 0.444], [3.229, 1.01, 2.064], [1.906, 7.637, 4.525]], "Hf": [[2.316, 9.682, 10.496], [6.534, 4.083, 3.516], [7.448, 6.464, 5.016], [10.869, 9.359, 8.367], [2.801, 0.184, 7.523], [10.344, 8.143, 0.328], [5.064, 10.748, 10.536], [5.323, 1.299, 6.055]], "La": [[4.428, 9.34, 4.341], [9.196, 1.764, 3.643], [4.98, 5.191, 7.243], [8.57, 5.704, 9.222], [6.235, 8.902, 7.417], [7.093, 8.059, 1.762], [0.643, 4.455, 3.514]], "N": [[4.881, 0.494, 1.564], [5.036, 4.783, 2.063], [4.76, 5.338, 9.858], [3.161, 1.643, 5.777], [6.06, 0.311, 4.436], [1.325, 8.636, 1.129], [7.722, 10.639, 2.486], [0.377, 3.788, 6.684], [4.497, 10.401, 6.73], [2.95, 3.241, 0.116], [3.467, 0.521, 9.483], [0.846, 0.19, 6.241], [0.843, 1.914, 9.213], [1.988, 9.33, 8.414], [8.969, 10.532, 5.271], [3.164, 7.403, 3.182], [7.584, 4.248, 0.2], [10.523, 7.614, 9.309], [4.54, 7.527, 8.129], [8.047, 4.206, 4.915], [3.053, 4.769, 5.136], [0.607, 8.914, 4.03], [6.715, 8.361, 4.374], [9.349, 0.046, 8.496], [4.203, 8.902, 10.76]], "O": [[2.447, 4.301, 8.338], [0.603, 2.068, 4.371], [2.432, 10.871, 3.327], [9.407, 8.64, 2.179], [9.406, 5.711, 6.931], [8.732, 9.512, 0.034], [10.627, 0.135, 2.327], [3.084, 2.59, 2.95], [7.632, 5.855, 2.687], [9.387, 7.045, 4.587], [9.724, 3.811, 2.259], [10.84, 4.848, 9.356], [6.911, 6.618, 6.938], [10.491, 8.508, 6.58], [6.389, 6.924, 10.872], [2.421, 5.133, 2.243], [9.079, 1.138, 0.173], [8.13, 3.605, 8.038], [9.414, 2.093, 6.186], [0.883, 6.287, 5.251], [9.222, 6.471, 0.531], [0.296, 6.551, 2.37], [2.091, 0.543, 0.788], [7.063, 0.951, 7.239], [2.912, 8.227, 5.809], [6.895, 1.551, 9.985], [2.067, 6.215, 10.627], [5.406, 2.872, 7.563], [5.289, 2.933, 4.616], [6.609, 9.922, 9.504], [5.573, 5.705, 4.553], [1.692, 6.566, 7.658], [7.127, 2.368, 2.228], [0.182, 10.229, 10.29]]}}, "structure_relaxed_by_dft": {"cubic_cell_side_angstrom": 10.925, "positions_angstrom": {"Al": [[2.332, 1.754, 10.317], [1.858, 0.836, 4.763], [3.491, 3.852, 1.673], [8.72, 0.563, 6.808], [10.647, 9.823, 5.379], [4.809, 7.254, 9.926], [0.763, 3.571, 8.498], [0.872, 6.303, 9.247], [3.975, 5.755, 3.574], [6.258, 0.794, 2.651], [3.523, 3.075, 4.701], [8.704, 5.046, 1.475], [10.441, 0.891, 9.824], [2.876, 7.953, 7.534], [7.507, 10.018, 4.256], [10.339, 7.723, 3.31], [6.875, 2.379, 8.342], [9.189, 10.456, 1.519], [1.765, 5.064, 6.499], [3.086, 4.702, 9.973], [8.067, 10.804, 9.831], [5.887, 5.13, 0.357], [10.337, 6.836, 6.066], [1.055, 9.923, 2.5], [9.081, 3.94, 6.492], [2.011, 6.878, 1.669], [0.256, 2.039, 6.183], [7.691, 2.451, 0.449], [3.219, 1.016, 2.066], [1.906, 7.626, 4.529]], "Hf": [[2.319, 9.677, 10.503], [6.524, 4.073, 3.507], [7.451, 6.447, 4.999], [10.868, 9.363, 8.353], [2.809, 0.19, 7.512], [10.342, 8.127, 0.339], [5.071, 10.744, 10.522], [5.325, 1.301, 6.047]], "La": [[4.432, 9.311, 4.303], [9.176, 1.768, 3.651], [4.977, 5.181, 7.225], [8.54, 5.713, 9.208], [6.238, 8.889, 7.399], [7.113, 8.04, 1.742], [0.625, 4.443, 3.496]], "N": [[4.872, 0.513, 1.549], [5.031, 4.787, 2.06], [4.755, 5.34, 9.832], [3.151, 1.645, 5.778], [6.059, 0.315, 4.428], [1.343, 8.628, 1.142], [7.707, 10.633, 2.477], [0.356, 3.787, 6.674], [4.502, 10.395, 6.719], [2.952, 3.246, 0.11], [3.469, 0.523, 9.475], [0.838, 0.184, 6.234], [0.848, 1.904, 9.202], [2.0, 9.329, 8.411], [8.949, 10.513, 5.266], [3.156, 7.394, 3.183], [7.568, 4.242, 0.201], [10.497, 7.615, 9.298], [4.539, 7.521, 8.105], [8.046, 4.17, 4.91], [3.058, 4.774, 5.142], [0.614, 8.902, 4.035], [6.704, 8.34, 4.355], [9.347, 0.049, 8.486], [4.213, 8.891, 10.752]], "O": [[2.431, 4.307, 8.317], [0.598, 2.074, 4.371], [2.433, 10.864, 3.327], [9.419, 8.648, 2.183], [9.388, 5.703, 6.918], [8.728, 9.502, 0.042], [10.618, 0.137, 2.335], [3.083, 2.594, 2.953], [7.63, 5.839, 2.699], [9.38, 7.033, 4.578], [9.711, 3.804, 2.245], [10.816, 4.841, 9.347], [6.925, 6.624, 6.936], [10.447, 8.497, 6.582], [6.397, 6.909, 10.843], [2.421, 5.134, 2.25], [9.072, 1.14, 0.175], [8.125, 3.592, 8.045], [9.402, 2.084, 6.188], [0.88, 6.278, 5.237], [9.181, 6.477, 0.541], [0.285, 6.546, 2.344], [2.093, 0.54, 0.787], [7.056, 0.956, 7.23], [2.908, 8.232, 5.807], [6.885, 1.533, 9.984], [2.055, 6.217, 10.611], [5.396, 2.872, 7.572], [5.278, 2.934, 4.613], [6.613, 9.894, 9.498], [5.57, 5.696, 4.553], [1.673, 6.57, 7.641], [7.117, 2.368, 2.23], [0.193, 10.207, 10.283]]}}, "run_times": ["melt and quench on the learned potential PET-MAD-S 1.6 (with VASP's single points, to correct its pressure), 6 runs (97 to 104 atoms): 4,842 to 6,782 s each on 4 vCPUs (AMD EPYC).", "r²SCAN+rVV10 relaxation in VASP, 6 runs (97 to 104 atoms): 264 to 4,671 s each on 16 vCPUs (AMD EPYC, Intel Xeon).", "r²SCAN response to a field in VASP, 4 runs (97 to 104 atoms): 1,424 to 2,160 s each on 16 vCPUs (AMD EPYC, Intel Xeon).", "r²SCAN+rVV10 force constants in VASP, 4 runs (97 to 104 atoms): 690 to 1,166 s each on 16 vCPUs (AMD EPYC, Intel Xeon).", "r²SCAN+rVV10 elastic constants in VASP, 6 runs (97 to 104 atoms): 778 to 1,535 s each on 16 vCPUs (AMD EPYC, Intel Xeon).", "HSE06 levels in VASP, 4 runs (97 to 104 atoms): 163 to 283 s each on 16 vCPUs (AMD EPYC, Intel Xeon).", "r²SCAN optical spectrum in VASP, 4 runs (97 to 104 atoms): 782 to 1,055 s each on 16 vCPUs (AMD EPYC)."]}